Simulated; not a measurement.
{"formula": "YbCd3O4", "space_group": "Cmmm", "property": "electric field gradients and quadrupole couplings", "method": {"name": "r²SCAN", "program": "dft", "known_error": "In our tests on 74 crystals, none a known magnet or with a U, 83 quadrupole couplings lay typically 10% from the measured ones, but small ones can be far off, and in four salts with nearly degenerate d orbitals Fe's Mössbauer splittings were mostly 1.6 to 3 times too large."}, "notes": ["The gradients are for atoms at rest. Vzz is the tensor's principal value of largest size. A coupling is the size of eQVzz/h, for the isotope's tabulated quadrupole moment Q (Stone, IAEA, INDC(NDS)-0833, 2021). A site's number counts its element's sites in the structure's order.", "Spin–orbit coupling is left out, which can move the gradients at and beside Yb. In our tests it moved some heavy elements' by next to nothing, and Bi's in Bi₂Se₃ by over half.", "The gradients are those of the magnetic state, whose order, uneven filling of the orbitals or slight distortion can give a site a gradient or an asymmetry that the structure's symmetry forbids. Where it makes a site's atoms differ, the largest is given. An NQR line leaves out the hyperfine field of that order, which would split it.", "The remaining notes are on the crystal's structure and ground state.", "r²SCAN binds trivalent Yb too weakly, by about 0.6 eV for each Yb atom beyond its usual error, and divalent YbCl₂ by 0.4, in our tests against measurement. It also puts Yb's filled 4f levels too high, which narrows the gap of a compound of divalent Yb or closes it.", "r²SCAN can give a metal moments that are too large, or that the real one lacks, and can choose the wrong order."], "caution": "The crystal's structure or ground state is in some doubt; see the notes after the results.", "values": {"sites": {"Yb": {"Vzz_1e21_V_per_m2": null}, "Cd1": {"Vzz_1e21_V_per_m2": -2.89, "asymmetry": 0.31}, "Cd2": {"Vzz_1e21_V_per_m2": 0.77, "asymmetry": 0.06}, "O1": {"Vzz_1e21_V_per_m2": 2.52, "asymmetry": 0.01, "Vzz_axis": "along b (towards a neighbouring Cd)", "isotope": "17O", "quadrupole_coupling_size_MHz": 1.56, "highest_NQR_line_MHz": 0.469}, "O2": {"Vzz_1e21_V_per_m2": -2.31, "asymmetry": 0.09, "Vzz_axis": "along b (along its bonds to Cd and Yb)", "isotope": "17O", "quadrupole_coupling_size_MHz": 1.43, "highest_NQR_line_MHz": 0.428}}}, "structure": {"cell": {"a": 6.705, "b": 9.497, "c": 3.388}, "sites": [["Yb", "2a", 0, 0, 0], ["Cd", "2b", 0.5, 0, 0], ["Cd", "4f", 0.25, 0.25, 0.5], ["O", "4h", 0.2407, 0, 0.5], ["O", "4i", 0, 0.2495, 0]], "relaxed_in": "r²SCAN", "starting_structure": "a calculated one from the Open Quantum Materials Database"}, "ground_state": {"method": "r²SCAN", "program": "dft", "energy_above_hull_meV_per_atom": 83, "magnetic_order": "ferromagnetic", "kind_of_order_is_decided_in_this_method": false}, "notes_on_the_results": {"notes": ["In 10²¹ V/m², Vzz comes out as +1.61 (asymmetry 0.70) at Yb. That isn't given as a value, since the f shell may be partly filled, and this calculation can't be relied on for which of its orbitals are filled.", "By Löwdin's projections, O1's p orbital along the axis of Vzz holds 1.69 electrons, and the two across it 1.74 each on average; O2's p orbital along the axis of Vzz holds 1.77 electrons, and the two across it 1.72 each on average. These counts move charge from anions to cations, so they compare only between sites with like neighbours, and to about 0.03 electron. In our tests an imbalance of under 0.2 electron followed the gradient poorly.", "At Cd1 and Cd2, a coarser mesh of k-points may change the gradient by up to a quarter, or by 0.04 × 10²¹ V/m² where it is small.", "The remaining notes are on the crystal's structure and ground state.", "The magnetic order is undecided, since the lowest states are too close to rank with confidence.", "With an open 4f shell on Yb, the crystal may really have a gap: in our tests r²SCAN left none in NaYbS₂, to which HSE06 gave 2.2 eV."]}, "run_times": {"this_property": ["r²SCAN single point with electric field gradients, 2 runs (8 atoms, spin-polarised): 92 s (1,920 k-points) and 3.2 min (3,456 k-points) on 16 vCPUs (Intel Xeon).", "r²SCAN single point (8 atoms, 864 k-points, spin-polarised): 82 s on 16 vCPUs (Intel Xeon).", "Together these used 97 vCPU-minutes."]}}